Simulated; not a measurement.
{"formula": "Ag2HgI4", "space_group": "I-4", "property": "infrared spectrum", "method": {"name": "r²SCAN+rVV10, from the harmonic vibrations at Γ and the Born charges, with the response to a field in r²SCAN", "program": "dft", "known_error": "In our tests of r²SCAN on 200 measured infrared and Raman lines of 41 crystals, half of the frequencies were within 1.6% and nine in ten within 7%, soft ones worst, but no intensity was compared with a measurement."}, "notes": ["By symmetry, the optical modes are 3A, seen in Raman spectra alone; and 5B + 5E, seen in both Raman and infrared spectra.", "Only a few kinds of bond are examined in naming a mode's motion, so it may also stretch others.", "The lines are at their harmonic, transverse frequencies. Stability away from Γ wasn't calculated. Intensities are areas, averaged over directions and for a mole of the formula as it's written. A relative one has the largest as 100, and is null where symmetry forbids the line. Brackets give the direction of the field that is absorbed. Only the main shares of the kinetic energy are given.", "The values leave out spin–orbit coupling.", "The remaining notes are on the crystal's structure and ground state.", "r²SCAN+rVV10 puts Cu's and Ag's filled d levels too high, so such a compound's gap is typically 1 to 2 eV too narrow, and can close.", "With spin–orbit coupling a gap in r²SCAN+rVV10 is usually too narrow, so it needn't be nearer the real one than the gap without."], "values": {"infrared_active_lines": 10, "strongest_line_cm-1": 98, "its_intensity_km_per_mol": 135, "total_intensity_km_per_mol": 340, "highest_polar_longitudinal_frequency_cm-1": 134, "lines": [{"frequency_cm-1": 23, "symmetry": "E (⊥ c)", "relative_intensity": 4, "raman_active": true, "kinetic_energy": "Ag 42%, I 41%, Hg 17%"}, {"frequency_cm-1": 30, "symmetry": "B (∥ c)", "relative_intensity": 3, "raman_active": true, "kinetic_energy": "Ag 37%, I 32%, Hg 31%"}, {"frequency_cm-1": 34, "symmetry": "E (⊥ c)", "relative_intensity": 5, "raman_active": true, "kinetic_energy": "I 43%, Hg 29%, Ag 28%"}, {"frequency_cm-1": 40, "symmetry": "B (∥ c)", "relative_intensity": 3, "raman_active": true, "kinetic_energy": "Ag 52%, I 39%"}, {"frequency_cm-1": 82, "symmetry": "A", "relative_intensity": null, "raman_active": true, "kinetic_energy": "I 100%"}, {"frequency_cm-1": 98, "symmetry": "E (⊥ c)", "relative_intensity": 100, "raman_active": true, "kinetic_energy": "Ag 58%, I 34%", "motion": "stretches Ag–I"}, {"frequency_cm-1": 103, "symmetry": "B (∥ c)", "relative_intensity": 42, "raman_active": true, "kinetic_energy": "I 67%, Ag 30%", "motion": "stretches Ag–I"}, {"frequency_cm-1": 105, "symmetry": "B (∥ c)", "relative_intensity": 24, "raman_active": true, "kinetic_energy": "Ag 48%, I 34%, Hg 18%", "motion": "stretches Ag–I"}, {"frequency_cm-1": 107, "symmetry": "A", "relative_intensity": null, "raman_active": true, "kinetic_energy": "I 100%", "motion": "stretches Ag–I"}, {"frequency_cm-1": 112, "symmetry": "E (⊥ c)", "relative_intensity": 53, "raman_active": true, "kinetic_energy": "I 59%, Ag 27%", "motion": "stretches Ag–I"}, {"frequency_cm-1": 118, "symmetry": "A", "relative_intensity": null, "raman_active": true, "kinetic_energy": "I 100%", "motion": "stretches Hg–I"}, {"frequency_cm-1": 121, "symmetry": "E (⊥ c)", "relative_intensity": 11, "raman_active": true, "kinetic_energy": "I 67%, Ag 22%", "motion": "stretches Ag–I and Hg–I"}, {"frequency_cm-1": 131, "symmetry": "B (∥ c)", "relative_intensity": 8, "raman_active": true, "kinetic_energy": "I 73%, Hg 19%", "motion": "stretches Hg–I"}]}, "structure": {"cell": {"a": 6.344, "c": 12.636}, "sites": [["Ag", "2a", 0, 0, 0], ["Ag", "2c", 0, 0.5, 0.25], ["Hg", "2b", 0, 0, 0.5], ["I", "8g", 0.23, 0.2703, 0.635]], "relaxed_in": "r²SCAN+rVV10", "starting_structure": "a measured one from the Crystallography Open Database"}, "ground_state": {"method": "r²SCAN+rVV10", "program": "dft", "energy_above_hull_meV_per_atom": 5, "magnetic_order": "none"}, "notes_on_the_results": {"notes": ["The Born charges, as means over directions and each element's atoms, are 1.20 for Ag, 2.56 for Hg and −1.24 for I. A line's dipole needn't follow from the mean Born charges, since their principal values run from −1.87 to −0.67 for I."]}, "run_times": {"this_property": ["r²SCAN+rVV10 finite-difference Γ-point phonons with their ground state (7 atoms, 75 k-points): 49 s on 16 vCPUs (AMD EPYC).", "r²SCAN DFPT permittivity and Born charges with their ground state (7 atoms, 75 k-points, further k-points of its own for the field's response): 31 s on 16 vCPUs (AMD EPYC).", "Together these used 21 vCPU-minutes."]}}